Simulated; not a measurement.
{"material": "amorphous SiO₂/largely crystalline HfO₂ with an oxide layer of 50% Ho and 50% W", "family": "dipole layers between amorphous silica and largely crystalline hafnia", "design": {"dopant": "W", "codopant": "Ho", "share": 50}, "added_cations_1e14_per_cm2": {"Ho": 3.63, "W": 3.63}, "method": "Learned potentials made this structure. NEP89 quenched the two films, and PET-MAD relaxed them, and then, with every mass set to 25 u, melted the middle of the stack at 5000 K, held it at 3200 K for 4.5 ps, cooled it to 1400 K in 9 ps and then to 100 K, and relaxed it. r²SCAN in our DFT code at 500 eV (PAW, Γ point, dipole correction) then relaxed it for up to 12 steps, towards 0.12 eV/Å. Atoms tagged 0 stayed where the potentials put them, and those tagged 2 moved as one body. The undoped stacks' and crystalline oxides' values were calculated beforehand in our DFT code, with the same PAW files. A threshold shift is the vacuum step of a blank, which is the same stack with a layer of HfO₂, less this stack's. The learned potential is poor for open 4f shells, so it melted Y in place of Ho, and only the DFT relaxation tells the two apart. There Ho is trivalent, with its 4f electrons held in the core, so their levels are left out of the gap.", "check_against_measurements": "This method missed its check: for six elements, differences between mean shifts were 0.32 V off, where 0.25 was allowed and predicting no change gives 0.44. That supports a large change's direction, and not its size. The other quantities are unchecked. No measured shift was compared for Ho. No measured shift was compared for W.", "limits": "There is no silicon channel, gate metal or fixed charge, and the layer was put at the interface by hand. The potentials have no explicit long-range electrostatics. PET-MAD's energies favour large dipoles more than r²SCAN's do, so it probably exaggerates differences between layers. The slab's free faces can set its gap. The melt's height is fixed by an assumed volume for each oxide, which the added thickness mostly repeats.", "note": "This is one small glass. Its step scatters from glass to glass by 0.6 to 1.2 V, depending on the layer, so only the mean of many is a prediction. A state's shares are as our DFT code divides it among the atoms, and another division would give other shares.", "caution": "Some of these results are doubtful; see the notes after them.", "zero_of_the_shifts": "The blank only adds HfO₂ to HfO₂, which should shift nothing, yet its vacuum step lies 0.26 ± 0.05 V from that of the stack with no layer, for an unknown cause. So the zero of these shifts is unsure by about that much, and those from the blank were mostly more negative than the measured ones. This layer's mean shift is negative from the blank and positive from the stack with no layer, so the calculation doesn't show which way it moves a threshold.", "threshold_shift_of_all_cells_V": {"mean": -0.226, "standard_error": 0.082, "cells": 126, "mean_from_the_stack_with_no_layer": 0.037}, "r2SCAN": {"vacuum_step_hafnia_less_silica_eV": -0.407, "slab_gap_eV": 3.325, "highest_filled_state_shares": {"Si": 0.0, "O": 0.94, "Hf": 0.04, "W": 0.01, "Ho": 0.0}, "lowest_empty_state_shares": {"Si": 0.0, "O": 0.41, "Hf": 0.01, "W": 0.54, "Ho": 0.03}, "threshold_shift_V": -1.22, "largest_force_left_eV_per_angstrom": 0.117, "dopants": {"Ho": {"effective_coordination_number": 5.0, "oxygen_bond_angstrom": 2.209, "share_of_its_oxygens_on_Si": 0.1, "share_of_its_oxygens_on_Hf": 0.55}, "W": {"effective_coordination_number": 4.36, "oxygen_bond_angstrom": 1.819, "share_of_its_oxygens_on_Si": 0.06, "share_of_its_oxygens_on_Hf": 0.5}}, "Si_O_Si_bridges": 47, "oxygens_on_one_Si": 2, "O_O_bonds": 0}, "structure_from_the_learned_potentials": {"cell_angstrom": [10.5, 10.5, 30.0], "elements": "Si Si O O Si O O Si O Si Si Si O O O O Si Si O O O O Si O O O O O Si O Si O O O O O Si O Si O Si O O O O O O O O O Si O Si Si Si Si O Si O O O O O Si Si O O O O O O Si O O O O O O Hf O O O O O Hf O O Hf O Hf O O Hf O O O Hf Hf O Hf Hf O O Hf O O O O Hf Hf O Hf Hf Hf O O O O Hf O O O O O O O Hf O Hf Hf O O Hf O O O O Hf Hf Hf O Hf O O W O O O O O O O O O W O Ho Ho Ho O O O O O O W O Ho O W", "tags": "10011110111001011101001010100101101010011100011111101000111000010011101011221221211222222111112112122221121222212121111222111111212221212121112211111111111111111111111111", "positions_angstrom": [[6.654, 4.454, 12.081], [10.06, 7.42, 6.301], [2.42, 7.739, 7.439], [3.464, 8.071, 9.812], [8.508, 9.646, 13.218], [0.821, 3.572, 9.455], [6.605, 4.167, 10.496], [6.4, 3.985, 6.847], [5.598, 9.833, 10.4], [1.95, 1.984, 11.879], [6.981, 1.447, 12.386], [7.18, 6.887, 5.995], [9.618, 8.591, 7.353], [2.132, 1.156, 13.259], [2.889, 2.609, 8.363], [0.603, 9.53, 9.926], [10.355, 3.524, 10.731], [7.882, 4.348, 9.546], [6.654, 5.325, 5.905], [10.291, 4.922, 11.552], [2.307, 5.9, 5.644], [6.117, 7.909, 5.264], [3.755, 4.663, 11.522], [0.992, 3.598, 6.838], [4.13, 4.364, 9.984], [8.722, 7.001, 5.435], [9.787, 7.466, 11.339], [6.251, 1.048, 8.411], [8.091, 9.01, 7.718], [5.112, 4.792, 12.452], [3.432, 8.661, 8.29], [2.231, 1.004, 10.587], [8.768, 9.026, 14.639], [0.709, 1.144, 8.285], [8.913, 3.208, 10.068], [4.889, 4.062, 7.417], [9.109, 6.018, 11.321], [2.571, 5.163, 8.118], [4.986, 8.916, 5.889], [1.749, 8.367, 11.892], [1.594, 0.176, 9.299], [9.85, 9.752, 12.278], [0.806, 8.001, 5.397], [0.138, 6.085, 7.062], [6.625, 2.439, 6.266], [5.599, 0.533, 12.736], [7.332, 1.174, 10.837], [7.837, 5.58, 12.311], [0.378, 2.402, 11.76], [8.542, 5.806, 9.811], [3.182, 7.759, 11.386], [2.778, 10.134, 8.282], [0.259, 8.778, 11.345], [1.266, 2.675, 8.172], [3.678, 4.028, 8.484], [6.469, 0.862, 6.786], [3.099, 6.152, 11.639], [5.65, 9.503, 11.992], [6.956, 3.002, 12.797], [7.447, 4.266, 8.046], [7.717, 10.283, 6.73], [4.834, 8.659, 7.495], [3.55, 8.438, 5.202], [6.775, 0.18, 9.675], [1.484, 5.181, 6.892], [7.299, 7.582, 7.48], [2.846, 3.367, 11.97], [7.895, 9.598, 9.213], [8.01, 0.729, 13.416], [5.354, 0.035, 5.862], [4.402, 8.497, 12.246], [2.321, 7.546, 5.824], [3.787, 5.564, 15.096], [5.161, 2.728, 19.091], [3.675, 4.337, 24.746], [6.12, 7.831, 24.794], [7.691, 2.532, 19.133], [6.44, 6.079, 22.982], [7.556, 0.832, 23.262], [8.371, 5.306, 18.755], [3.719, 6.076, 22.786], [10.193, 0.895, 20.666], [2.553, 7.827, 21.12], [8.973, 9.579, 22.785], [7.557, 4.33, 23.268], [8.927, 7.832, 24.743], [3.674, 0.832, 24.737], [2.308, 7.828, 23.264], [6.115, 0.827, 24.787], [1.449, 4.533, 19.432], [5.506, 9.213, 18.987], [10.291, 3.9, 20.317], [8.946, 9.688, 20.491], [5.791, 6.331, 19.148], [8.921, 0.834, 24.738], [2.796, 9.544, 19.131], [1.594, 7.9, 19.271], [10.221, 6.079, 24.371], [8.044, 1.064, 16.192], [2.308, 4.331, 23.268], [4.973, 9.577, 24.366], [6.438, 2.582, 22.98], [1.193, 9.58, 22.984], [6.492, 4.345, 19.306], [2.489, 2.647, 19.153], [6.119, 4.326, 24.798], [0.046, 9.169, 19.263], [8.967, 2.585, 22.786], [4.97, 6.078, 24.374], [2.305, 0.831, 23.266], [3.718, 2.587, 22.787], [9.06, 5.925, 20.559], [7.56, 7.829, 23.268], [3.888, 2.604, 20.714], [1.189, 6.079, 22.977], [7.684, 0.787, 21.151], [5.116, 4.409, 20.867], [8.316, 7.762, 20.927], [8.958, 2.464, 20.694], [8.925, 4.337, 24.744], [3.721, 9.577, 22.781], [1.188, 2.58, 22.976], [2.601, 0.867, 21.16], [5.128, 7.902, 21.187], [2.585, 4.344, 21.128], [0.378, 6.338, 19.876], [8.237, 5.482, 16.676], [6.51, 4.32, 17.201], [10.22, 9.579, 24.373], [4.236, 6.237, 20.717], [0.87, 7.827, 24.794], [0.864, 0.831, 24.795], [4.97, 2.58, 24.373], [5.078, 0.781, 20.621], [0.868, 4.327, 24.794], [7.782, 4.345, 21.113], [3.677, 7.83, 24.736], [4.074, 9.519, 20.728], [10.219, 2.58, 24.371], [2.708, 6.033, 16.891], [1.46, 7.59, 17.263], [6.444, 0.873, 19.1], [6.444, 9.578, 22.974], [8.967, 6.082, 22.785], [5.942, 7.952, 17.767], [1.45, 4.622, 17.433], [5.459, 0.939, 17.323], [1.182, 9.364, 15.116], [9.164, 3.702, 16.123], [5.041, 2.908, 15.254], [6.106, 9.032, 16.328], [3.801, 10.411, 14.912], [2.899, 6.159, 19.063], [6.722, 5.492, 15.091], [5.243, 4.634, 15.72], [4.127, 4.523, 17.28], [1.331, 0.692, 19.296], [3.85, 2.372, 17.353], [9.875, 8.371, 16.372], [0.187, 1.423, 15.065], [7.681, 7.381, 17.391], [4.483, 7.194, 17.072], [7.14, 8.988, 12.467], [7.966, 10.086, 18.853], [2.191, 1.056, 16.659], [9.547, 1.98, 16.318], [9.729, 6.42, 15.883], [6.029, 0.406, 15.365], [10.273, 1.659, 17.894], [2.086, 0.351, 14.984]]}, "structure_after_r2SCAN": {"cell_angstrom": [10.5, 10.5, 30.0], "elements": "Si Si O O Si O O Si O Si Si Si O O O O Si Si O O O O Si O O O O O Si O Si O O O O O Si O Si O Si O O O O O O O O O Si O Si Si Si Si O Si O O O O O Si Si O O O O O O Si O O O O O O Hf O O O O O Hf O O Hf O Hf O O Hf O O O Hf Hf O Hf Hf O O Hf O O O O Hf Hf O Hf Hf Hf O O O O Hf O O O O O O O Hf O Hf Hf O O Hf O O O O Hf Hf Hf O Hf O O W O O O O O O O O O W O Ho Ho Ho O O O O O O W O Ho O W", "tags": "10011110111001011101001010100101101010011100011111101000111000010011101011221221211222222111112112122221121222212121111222111111212221212121112211111111111111111111111111", "positions_angstrom": [[6.667, 4.452, 12.093], [10.06, 7.42, 6.301], [2.42, 7.739, 7.439], [3.484, 8.049, 9.795], [8.53, 9.63, 13.192], [0.814, 3.577, 9.442], [6.606, 4.186, 10.499], [6.4, 3.985, 6.847], [5.602, 9.82, 10.366], [1.93, 1.968, 11.872], [7.006, 1.435, 12.362], [7.18, 6.887, 5.995], [9.618, 8.591, 7.353], [2.092, 1.14, 13.237], [2.889, 2.609, 8.363], [0.618, 9.517, 9.916], [10.343, 3.503, 10.718], [7.88, 4.342, 9.549], [6.654, 5.325, 5.905], [10.292, 4.895, 11.54], [2.307, 5.9, 5.644], [6.117, 7.909, 5.264], [3.749, 4.637, 11.52], [0.992, 3.598, 6.838], [4.135, 4.349, 9.979], [8.722, 7.001, 5.435], [9.839, 7.438, 11.299], [6.251, 1.048, 8.411], [8.091, 9.01, 7.718], [5.107, 4.735, 12.442], [3.432, 8.661, 8.29], [2.24, 1.001, 10.573], [8.702, 9.012, 14.621], [0.709, 1.144, 8.285], [8.907, 3.191, 10.047], [4.889, 4.062, 7.417], [9.129, 6.006, 11.306], [2.571, 5.163, 8.118], [4.986, 8.916, 5.889], [1.789, 8.358, 11.873], [1.595, 0.177, 9.298], [9.894, 9.705, 12.285], [0.806, 8.001, 5.397], [0.138, 6.085, 7.062], [6.625, 2.439, 6.266], [5.627, 0.502, 12.703], [7.33, 1.183, 10.804], [7.852, 5.584, 12.288], [0.359, 2.365, 11.723], [8.565, 5.791, 9.795], [3.214, 7.739, 11.372], [2.778, 10.134, 8.282], [0.296, 8.753, 11.336], [1.266, 2.675, 8.172], [3.678, 4.028, 8.484], [6.469, 0.862, 6.786], [3.121, 6.135, 11.621], [5.683, 9.477, 11.952], [6.985, 2.987, 12.771], [7.447, 4.266, 8.046], [7.717, 10.283, 6.73], [4.834, 8.659, 7.495], [3.55, 8.438, 5.202], [6.781, 0.178, 9.667], [1.484, 5.181, 6.892], [7.299, 7.582, 7.48], [2.818, 3.356, 11.949], [7.906, 9.6, 9.207], [8.07, 0.72, 13.336], [5.354, 0.035, 5.862], [4.45, 8.46, 12.214], [2.321, 7.546, 5.824], [3.632, 5.322, 14.839], [5.047, 2.566, 18.861], [3.543, 4.156, 24.477], [5.988, 7.65, 24.525], [7.576, 2.371, 18.879], [6.308, 5.899, 22.713], [7.425, 0.651, 22.993], [8.247, 5.154, 18.502], [3.587, 5.895, 22.517], [10.083, 0.693, 20.37], [2.422, 7.65, 20.841], [8.842, 9.398, 22.516], [7.426, 4.15, 22.999], [8.796, 7.651, 24.474], [3.542, 0.651, 24.468], [2.176, 7.648, 22.994], [5.983, 0.646, 24.518], [1.322, 4.366, 19.173], [5.337, 9.038, 18.743], [10.175, 3.748, 20.095], [8.833, 9.509, 20.183], [5.653, 6.178, 18.892], [8.79, 0.653, 24.469], [2.648, 9.382, 18.87], [1.474, 7.732, 18.99], [10.09, 5.898, 24.102], [7.913, 0.986, 16.066], [2.177, 4.15, 22.999], [4.841, 9.396, 24.096], [6.307, 2.401, 22.71], [1.062, 9.399, 22.715], [6.373, 4.192, 19.068], [2.385, 2.486, 18.899], [5.987, 4.146, 24.528], [-0.108, 8.988, 18.847], [8.835, 2.404, 22.516], [4.839, 5.897, 24.104], [2.173, 0.65, 22.997], [3.586, 2.406, 22.518], [8.955, 5.742, 20.303], [7.428, 7.648, 22.998], [3.762, 2.438, 20.464], [1.058, 5.898, 22.708], [7.57, 0.605, 20.86], [4.994, 4.254, 20.617], [8.235, 7.59, 20.644], [8.862, 2.286, 20.425], [8.794, 4.156, 24.474], [3.59, 9.396, 22.512], [1.056, 2.399, 22.707], [2.465, 0.697, 20.876], [4.989, 7.734, 20.934], [2.458, 4.176, 20.86], [0.257, 6.178, 19.6], [8.107, 5.375, 16.42], [6.382, 4.173, 16.954], [10.089, 9.398, 24.104], [4.1, 6.074, 20.458], [0.738, 7.646, 24.524], [0.732, 0.65, 24.526], [4.838, 2.399, 24.103], [4.95, 0.615, 20.395], [0.737, 4.146, 24.525], [7.659, 4.162, 20.846], [3.546, 7.649, 24.467], [3.934, 9.352, 20.467], [10.088, 2.399, 24.101], [2.576, 5.836, 16.62], [1.357, 7.407, 16.996], [6.335, 0.716, 18.902], [6.312, 9.397, 22.705], [8.836, 5.901, 22.516], [5.797, 7.787, 17.521], [1.328, 4.421, 17.169], [5.309, 0.768, 17.142], [1.087, 9.218, 14.975], [9.041, 3.61, 15.842], [4.954, 2.72, 15.051], [5.952, 8.875, 16.084], [3.696, 10.311, 14.833], [2.762, 5.98, 18.786], [6.598, 5.341, 14.835], [5.128, 4.459, 15.481], [4.019, 4.358, 17.042], [1.229, 0.546, 19.008], [3.753, 2.226, 17.148], [9.79, 8.253, 16.324], [0.082, 1.263, 14.961], [7.542, 7.248, 17.172], [4.372, 6.989, 16.787], [7.179, 8.976, 12.399], [7.819, 9.892, 18.573], [2.049, 0.878, 16.602], [9.418, 1.904, 16.158], [9.607, 6.334, 15.715], [5.94, 0.272, 15.241], [10.141, 1.671, 17.754], [1.972, 0.215, 14.909]]}, "notes_on_the_results": {"known_limit": "Where our DFT code holds a lanthanide's 4f shell in the core, it uses pslibrary's PAW files with an added f projector. That projector was set by agreement with VASP, so a repeat in VASP isn't wholly independent. "}, "run_times": ["melt and quench of 2 cells with the learned potential PET-MAD, 64 runs (170 atoms): 2,266 to 6,085 s each on 4 vCPUs (AMD EPYC, Intel Xeon).", "r²SCAN relaxation in our DFT code, 127 runs (170 atoms): 151 to 2,371 s each on 16 vCPUs (AMD EPYC, Intel Xeon).", "HSE06 single point in our DFT code, 4 runs (170 atoms): 523 to 592 s each on 16 vCPUs (AMD EPYC)."]}